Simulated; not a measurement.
{"formula": "NdCuSb2", "space_group": "P4/nmm", "property": "plasma frequency and Fermi velocity", "method": {"name": "r²SCAN", "program": "Our DFT code and BoltzTraP2 26.3.1", "known_error": "In our tests on 28 metals, its plasma frequencies missed the measured ones by 13% in the median and were mostly too high, most of all in the magnets Fe and FeSn, at 1.7 and 2.6 times the measured."}, "notes": ["BoltzTraP2 interpolated the bands from 660 irreducible k-points. The sums over the Fermi surface are at 300 K, without spin–orbit coupling. The plasma frequency is Drude's, unscreened. All electrons are taken to have one mean free path λ, which isn't calculated. Correlations that make electrons heavier are left out.", "The remaining notes are on the crystal's structure and ground state.", "Nd is calculated as trivalent, with its 4f electrons held in the core, so their moment and levels are left out. Its PAW file is pslibrary's, regenerated with an added f projector that was set by agreement with VASP.", "The ground state's values with spin–orbit coupling are our DFT code's without it, plus the changes that VASP finds in r²SCAN, since our DFT code can't add it with our PAW files that hold 4f electrons in the core."], "structure": {"origin_choice": 2, "cell": {"a": 4.319, "c": 10.333}, "sites": [["Nd", "2c", 0.25, 0.25, 0.2528], ["Cu", "2a", 0.75, 0.25, 0], ["Sb", "2b", 0.75, 0.25, 0.5], ["Sb", "2c", 0.25, 0.25, 0.851]], "relaxed_in": "r²SCAN", "starting_structure": "a calculated one from the Materials Project"}, "values": {"plasma_frequency_eV": 4.89, "rms_fermi_velocity_1e5_m_per_s": 8.4, "resistivity_times_mean_free_path_1e-16_ohm_m2": 20.5, "lowest_plasma_frequency_eV": 1.84, "highest_plasma_frequency_eV": 5.85, "resistivity_times_mean_free_path_along_best_axis_1e-16_ohm_m2": 14.9, "resistivity_times_mean_free_path_along_worst_axis_1e-16_ohm_m2": 85.2}, "ground_state": {"method": "r²SCAN", "program": "our DFT code", "energy_above_hull_meV_per_atom": 0, "magnetic_order_without_4f_moments": "none"}, "notes_on_the_results": {"notes": ["The plasma frequency is 5.85 eV in the ab plane and 1.84 along c, with a root mean square of 4.89. On their own k-mesh, these sums have 0.31 states per eV and atom at the Fermi level.", "The resistivity times λ is 14.9 × 10⁻¹⁶ Ω m² in the ab plane and 85.2 along c, with a harmonic mean of 20.5."]}, "run_times": {"this_property": ["Our DFT code, r²SCAN single point with band energies, 2 runs (8 atoms, 256 k-points): 14 s (bands at 50 k-points) and 19 s (bands at 115 k-points) on 4 vCPUs (AMD EPYC).", "Our DFT code, r²SCAN single point with band energies, 5 runs (8 atoms, 256 k-points): from 13 s (bands at 320 k-points) to 17 s (bands at 660 k-points) on 16 vCPUs (AMD EPYC), summing to 75 s.", "BoltzTraP2, band interpolation and Boltzmann transport, 4 runs (8 atoms, 5 bands): from 7 s (50 irreducible k-points) to 8 s (660 irreducible k-points) on 4 vCPUs (AMD EPYC), summing to 30 s.", "Together these used 24 vCPU-minutes."]}}